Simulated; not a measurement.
{"formula": "K2AgCeBr6", "space_group": "P2_1/c", "property": "magnetic ground state among collinear orders", "method": {"name": "r²SCAN+U (U = 1 eV on Ce)", "program": "dft", "known_error": "On oxides and halides of Ce and uranium we have tested it on only two measured magnets, which are too few to give its error."}, "notes": ["The moments are spins alone, and a site's is that within a sphere whose radius is about 0.4 of its atom's shortest bond.", "The electrons with a U may settle in several states, and this is the lowest that a search found in this cell. The moment on Ce is the spin alone, without the orbital moment, which opposes the spin and is usually larger.", "In our tests on UO₂, CeO₂ and CeF₃, the gap in r²SCAN+U was about 1 to 3 eV too narrow (against the measured gaps in Chen and Kaltsoyannis, J. Phys. Chem. C 126, 11426, 2022; Lukens et al., Chemical Science, 2023; and Itoh et al., Journal of Luminescence, 2009)."], "caution": "Some of these results are doubtful; see the notes after them.", "structure": {"cell": {"a": 7.574, "b": 8.102, "c": 13.165, "beta": 123.68}, "sites": [["K", "4e", 0.2137, 0.0857, 0.7459], ["Ag", "2a", 0, 0, 0], ["Ce", "2d", 0.5, 0, 0.5], ["Br", "4e", 0.1313, 0.1933, 0.4443], ["Br", "4e", 0.2569, 0.6949, 0.4444], ["Br", "4e", 0.3593, 0.0297, 0.2452]], "relaxed_in": "r²SCAN+U (U = 1 eV on Ce)", "starting_structure": "a calculated one from the Alexandria database"}, "values": {"magnetic_order": "ferromagnetic", "kind_of_order_is_decided_in_this_method": false, "net_moment_μB_per_formula_unit": 1.0, "magnetisation_T": 0.035, "site_moments_μB": {"Ce": 1.01}, "list_of_orders": [{"order": "spins opposed in all of the Ce–Ce pairs at 7.57 Å and all at 7.73 Å", "energy_meV_per_magnetic_atom": -0.1}, {"order": "spins opposed in all of the Ce–Ce pairs at 7.57 Å and none at 7.73 Å", "energy_meV_per_magnetic_atom": 0.0}, {"order": "spins opposed in none of the Ce–Ce pairs at 7.57 Å and all at 7.73 Å", "energy_meV_per_magnetic_atom": 0.0}, {"order": "spins opposed in all of the Ce–Ce pairs at 7.57 Å and half at 7.73 Å", "energy_meV_per_magnetic_atom": 0.0}, {"order": "parallel spins", "energy_meV_per_magnetic_atom": 0}]}, "ground_state": {"method": "r²SCAN+U", "program": "dft", "energy_above_hull_meV_per_atom": 26}, "notes_on_the_results": {"notes": ["By their coarse meshes of k-points, the list's energies can be several meV off.", "The magnetic order is undecided, since the lowest states are too close to rank with confidence. One of them has opposed spins and no net moment, and the values are for another. The spins lie 7.6 Å or more apart and hardly couple, so they would be paramagnetic at all but the lowest temperatures.", "This is the lowest state found from seven collinear starts. The list's distances and energies, per Ce, are from rougher runs with fewer k-points, on the structure relaxed from parallel spins. The differences below zero are too small for those runs to tell, and the lowest had no final run. The list leaves out further states, from 0.0 up."]}}